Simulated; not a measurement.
{"material": "Al(111) on Sr-ended SrSnO₃(010) (orthorhombic perovskite structure)", "family": "metal films on ceramics with which they would react", "design": {"metal": "Al(111)", "substrate": "SrSnO3(010):Sr"}, "interface": "Al(111) on Sr-ended SrSnO₃(010) (orthorhombic perovskite structure)", "metal_structure": "fcc", "model": "A clean film on a clean face, at 0 K. It is strained to a common cell with at least six of its atoms to a layer, and never to a smaller one or a multiple of that, even where the two lattices match, so it usually meets the face at many different sites. The work of adhesion is the work to part them, or twice the metal's surface energy if that is less. The contact angle follows from it by the Young–Dupré equation.", "method": "r²SCAN+rVV10 with PAW at 450 eV, in the DFT code. The learned potential PET-MAD searched for the face's reconstruction and the film's placing, and DFT relaxed the lowest that it found, with the ceramic's lower half held and the film's outer layers rigid. There is no dipole correction. Each material's crystal and surface energy, and an insulator's band edges, were calculated once beforehand, and aren't among this design's timed runs.", "check_against_measurements": {"summary": "This method failed its check. On 45 pairs that would react, changes in the work of adhesion were 1.3 J/m² from those of liquid drops, mostly read at second hand, where 0.45 was allowed and predicting none gives 0.94. Under half of the large changes had the right sign. The drops' works were divided by 0.78, for temperature. A real drop lies on the products of its reaction, while this film lies on the unreacted crystal. The angle was not scored, and the height and any barrier are unchecked.", "properties": {}}, "warnings": ["This face's ending names its highest atoms, or an ionic crystal's highest cation, which needn't make up its whole outer plane.", "A barrier below about 1 eV may be no barrier at all, since r²SCAN's Fermi level stops near its own conduction edge, which lies up to 0.8 eV below HSE06's."], "caution": "Some of these results are doubtful; see the notes after them.", "work_of_adhesion_J_per_m2": 1.05, "work_to_part_J_per_m2": 1.05, "work_to_part_before_sides_relax_J_per_m2": 2.06, "work_to_part_by_PET_MAD_J_per_m2": 1.2, "given_back_as_sides_relax_J_per_m2": {"film": 0.7, "ceramic": 0.31}, "contact_angle_degrees": 89, "metal_surface_energy_J_per_m2": 1.03, "ceramic_surface_energy_mean_of_both_faces_J_per_m2": 1.5, "first_layer_above_highest_ceramic_atom_angstrom": 2.36, "first_layer_to_nearest_ceramic_atom": {"Al–Sr": {"least_angstrom": 3.17, "mean_angstrom": 3.28, "film_atoms": 14, "film_atoms_near_the_least": 12, "near_means_within_angstrom": 0.35}, "Al–O": {"least_angstrom": 1.83, "mean_angstrom": 2.95, "film_atoms": 14, "film_atoms_near_the_least": 6, "near_means_within_angstrom": 0.35}, "Al–Sn": {"least_angstrom": 3.93, "mean_angstrom": 4.8, "film_atoms": 14, "film_atoms_near_the_least": 6, "near_means_within_angstrom": 0.35}}, "in_the_top_angstrom_of_a_cell_of_the_bare_face": "2 O and 2 Sr", "area_angstrom2": 97.8, "film_principal_strains": [0.0493, -0.0345], "angle_as_laid_between_film_shortest_in_plane_bond_and_face_shortest_repeat_degrees": 0.0, "k_mesh": [5, 2, 1], "electron_barrier_with_HSE06_edges_eV": -0.35, "ceramic_HSE06_gap_on_its_mesh_eV": 3.64, "barrier_range_over_the_middle_atoms_eV": 1.13, "barrier_definition": "The bulk's HSE06 conduction edge, lined up on the electrostatic potential at the slab's middle atoms, less the slab's r²SCAN+rVV10 Fermi level. The range is the span of those atoms' line-ups. That span is between single sites of a thin, relaxed slab, and isn't the mean's error. In 173 test designs the innermost atoms alone moved the mean by at most about 0.25 eV.", "bulk_HSE06_and_r2SCAN_edges_seconds_on_16_CPUs": 79, "crystals": ["SrSnO₃ is indexed in Pnma, with a = 5.713 Å, b = 8.066 Å, c = 5.703 Å, as DFT relaxed it. It started from the Crystallography Open Database's entry 9014162, which PET-MAD relaxed first."], "structure_relaxed_by_PET_MAD": {"cell_angstrom": [[5.703, 0.0, 0.0], [0.0, 17.14, 0.0], [0.0, 0.0, 35.208]], "elements": ["Sr", "Sr", "Sr", "Sr", "Sr", "Sr", "O", "O", "O", "O", "O", "O", "O", "O", "O", "O", "O", "O", "Sn", "Sn", "Sn", "Sn", "Sn", "Sn", "O", "O", "O", "O", "O", "O", "Sr", "Sr", "Sr", "Sr", "Sr", "Sr", "O", "O", "O", "O", "O", "O", "O", "O", "O", "O", "O", "O", "Sn", "Sn", "Sn", "Sn", "Sn", "Sn", "O", "O", "O", "O", "O", "O", "Sr", "Sr", "Sr", "Sr", "Sr", "Sr", "O", "O", "O", "O", "O", "O", "O", "O", "O", "O", "O", "O", "Sn", "Sn", "Sn", "Sn", "Sn", "Sn", "O", "O", "O", "O", "O", "O", "Sr", "Sr", "Sr", "Sr", "Sr", "Sr", "O", "O", "O", "O", "O", "O", "O", "O", "O", "O", "O", "O", "Sn", "Sn", "Sn", "Sn", "Sn", "Sn", "O", "O", "O", "O", "O", "O", "Al", "Al", "Al", "Al", "Al", "Al", "Al", "Al", "Al", "Al", "Al", "Al", "Al", "Al", "Al", "Al", "Al", "Al", "Al", "Al", "Al", "Al", "Al", "Al", "Al", "Al", "Al", "Al", "Al", "Al", "Al", "Al", "Al", "Al", "Al", "Al", "Al", "Al", "Al", "Al", "Al", "Al", "Al", "Al", "Al", "Al", "Al", "Al", "Al", "Al", "Al", "Al", "Al", "Al", "Al", "Al"], "positions_angstrom": [[2.949, 16.996, 19.821], [2.841, 5.793, 19.665], [2.891, 11.35, 19.649], [5.726, 14.18, 19.636], [5.665, 2.811, 19.908], [5.642, 8.61, 19.62], [3.212, 14.104, 19.993], [3.148, 3.236, 20.098], [3.114, 8.605, 19.985], [5.416, 11.434, 19.97], [5.469, -0.318, 20.084], [5.345, 6.006, 20.002], [1.526, 12.776, 18.142], [1.513, 1.37, 18.461], [1.472, 7.106, 18.118], [1.445, 15.657, 18.199], [1.239, 4.205, 18.273], [1.37, 9.956, 18.161], [2.881, 14.27, 17.844], [2.808, 2.894, 17.979], [2.825, 8.594, 17.816], [0.057, 17.148, 17.96], [-0.028, 5.743, 17.866], [0.031, 11.435, 17.811], [4.24, 15.79, 17.73], [4.095, 4.458, 17.695], [4.197, 10.1, 17.705], [4.41, 12.951, 17.624], [4.369, 1.532, 18.022], [4.356, 7.278, 17.634], [2.881, 11.545, 15.736], [2.884, 0.106, 15.816], [2.861, 5.848, 15.765], [5.692, 14.426, 15.76], [5.669, 2.977, 15.83], [5.68, 8.681, 15.735], [2.508, 14.244, 15.857], [2.508, 2.708, 15.964], [2.486, 8.55, 15.831], [0.344, 17.185, 15.944], [0.346, 5.623, 15.873], [0.374, 11.337, 15.832], [4.454, 13.014, 14.137], [4.454, 1.592, 14.163], [4.43, 7.278, 14.135], [4.124, 15.875, 14.163], [4.095, 4.426, 14.163], [4.121, 10.144, 14.121], [-0.004, 0.006, 13.805], [-0.015, 5.687, 13.796], [-0.0, 11.416, 13.776], [2.867, 14.278, 13.789], [2.858, 2.834, 13.812], [2.856, 8.557, 13.774], [1.229, 15.516, 13.636], [1.22, 4.051, 13.643], [1.239, 9.797, 13.567], [1.629, 12.656, 13.598], [1.641, 1.205, 13.617], [1.609, 6.929, 13.607], [2.82, 16.986, 11.784], [2.82, 5.56, 11.784], [2.82, 11.273, 11.784], [0.031, 14.13, 11.784], [0.031, 2.703, 11.784], [0.031, 8.416, 11.784], [3.236, 14.357, 11.784], [3.236, 2.931, 11.784], [3.236, 8.644, 11.784], [5.319, 11.501, 11.784], [5.319, 0.074, 11.784], [5.319, 5.788, 11.784], [1.616, 12.663, 10.038], [1.616, 1.237, 10.038], [1.616, 6.95, 10.038], [1.234, 15.519, 10.038], [1.234, 4.093, 10.038], [1.234, 9.806, 10.038], [2.856, 14.279, 9.778], [2.856, 2.852, 9.778], [2.856, 8.566, 9.778], [5.698, 17.136, 9.778], [5.698, 5.71, 9.778], [5.698, 11.423, 9.778], [4.09, 15.894, 9.465], [4.09, 4.468, 9.465], [4.09, 10.181, 9.465], [4.463, 13.038, 9.466], [4.463, 1.611, 9.466], [4.463, 7.324, 9.466], [2.893, 11.56, 7.699], [2.893, 0.133, 7.699], [2.893, 5.846, 7.699], [5.661, 14.417, 7.7], [5.661, 2.99, 7.7], [5.661, 8.704, 7.7], [2.49, 14.228, 7.757], [2.49, 2.801, 7.757], [2.49, 8.514, 7.757], [0.36, 17.085, 7.757], [0.36, 5.659, 7.757], [0.36, 11.372, 7.757], [4.404, 12.983, 5.961], [4.404, 1.556, 5.961], [4.404, 7.27, 5.961], [4.151, 15.839, 5.962], [4.151, 4.413, 5.962], [4.151, 10.126, 5.962], [0.051, 0.02, 5.772], [0.051, 5.733, 5.772], [0.051, 11.446, 5.772], [2.801, 14.303, 5.772], [2.801, 2.876, 5.772], [2.801, 8.59, 5.772], [1.2, 15.506, 5.502], [1.2, 4.08, 5.502], [1.2, 9.793, 5.502], [1.652, 12.649, 5.5], [1.652, 1.223, 5.5], [1.652, 6.936, 5.5], [5.354, 6.214, 21.813], [8.022, 6.012, 22.877], [6.054, 8.832, 22.817], [5.449, 11.474, 21.802], [8.787, 8.562, 21.818], [8.07, 11.18, 22.837], [6.297, 13.951, 22.824], [5.675, 16.577, 21.874], [8.955, 13.838, 21.805], [8.389, 16.143, 22.977], [7.135, 18.593, 22.936], [5.921, 3.923, 22.985], [10.004, 18.566, 23.019], [8.68, 3.438, 21.893], [4.397, 4.722, 25.095], [7.329, 4.694, 25.163], [6.063, 7.11, 25.004], [4.793, 9.6, 25.09], [8.96, 7.186, 25.112], [7.676, 9.559, 25.055], [6.42, 12.015, 24.987], [5.171, 14.478, 25.153], [9.331, 12.047, 25.091], [8.063, 14.434, 25.065], [6.836, 16.897, 25.133], [5.702, 19.408, 25.173], [9.757, 16.927, 25.189], [8.537, 19.407, 25.171], [4.246, 3.056, 27.404], [7.098, 3.056, 27.404], [5.875, 5.505, 27.404], [4.653, 7.953, 27.404], [8.727, 5.505, 27.404], [7.505, 7.953, 27.404], [6.283, 10.402, 27.404], [5.061, 12.85, 27.404], [9.134, 10.402, 27.404], [7.912, 12.85, 27.404], [6.69, 15.299, 27.404], [5.468, 17.748, 27.404], [9.542, 15.299, 27.404], [8.32, 17.748, 27.404], [4.518, 6.321, 29.708], [7.369, 6.321, 29.708], [6.147, 8.77, 29.708], [4.925, 11.218, 29.708], [8.998, 8.77, 29.708], [7.776, 11.218, 29.708], [6.554, 13.667, 29.708], [5.332, 16.115, 29.708], [9.406, 13.667, 29.708], [8.184, 16.115, 29.708], [6.962, 18.564, 29.708], [5.74, 3.873, 29.708], [9.813, 18.564, 29.708], [8.591, 3.873, 29.708]]}, "structure_relaxed_by_DFT": {"cell_angstrom": [[5.703, 0.0, 0.0], [0.0, 17.14, 0.0], [0.0, 0.0, 35.208]], "elements": ["Sr", "Sr", "Sr", "Sr", "Sr", "Sr", "O", "O", "O", "O", "O", "O", "O", "O", "O", "O", "O", "O", "Sn", "Sn", "Sn", "Sn", "Sn", "Sn", "O", "O", "O", "O", "O", "O", "Sr", "Sr", "Sr", "Sr", "Sr", "Sr", "O", "O", "O", "O", "O", "O", "O", "O", "O", "O", "O", "O", "Sn", "Sn", "Sn", "Sn", "Sn", "Sn", "O", "O", "O", "O", "O", "O", "Sr", "Sr", "Sr", "Sr", "Sr", "Sr", "O", "O", "O", "O", "O", "O", "O", "O", "O", "O", "O", "O", "Sn", "Sn", "Sn", "Sn", "Sn", "Sn", "O", "O", "O", "O", "O", "O", "Sr", "Sr", "Sr", "Sr", "Sr", "Sr", "O", "O", "O", "O", "O", "O", "O", "O", "O", "O", "O", "O", "Sn", "Sn", "Sn", "Sn", "Sn", "Sn", "O", "O", "O", "O", "O", "O", "Al", "Al", "Al", "Al", "Al", "Al", "Al", "Al", "Al", "Al", "Al", "Al", "Al", "Al", "Al", "Al", "Al", "Al", "Al", "Al", "Al", "Al", "Al", "Al", "Al", "Al", "Al", "Al", "Al", "Al", "Al", "Al", "Al", "Al", "Al", "Al", "Al", "Al", "Al", "Al", "Al", "Al", "Al", "Al", "Al", "Al", "Al", "Al", "Al", "Al", "Al", "Al", "Al", "Al", "Al", "Al"], "positions_angstrom": [[2.933, 16.944, 19.825], [2.818, 5.761, 19.663], [2.858, 11.308, 19.652], [5.758, 14.135, 19.625], [5.688, 2.724, 19.906], [5.659, 8.577, 19.622], [3.233, 14.108, 19.942], [3.17, 3.224, 20.047], [3.119, 8.612, 19.943], [5.409, 11.412, 19.926], [5.468, -0.346, 20.038], [5.337, 6.009, 19.977], [1.568, 12.719, 18.082], [1.562, 1.314, 18.391], [1.505, 7.058, 18.059], [1.411, 15.599, 18.126], [1.192, 4.147, 18.23], [1.326, 9.902, 18.088], [2.898, 14.254, 17.837], [2.819, 2.893, 17.97], [2.836, 8.581, 17.814], [0.053, 17.128, 17.941], [-0.042, 5.73, 17.876], [0.018, 11.423, 17.807], [4.206, 15.815, 17.657], [4.051, 4.495, 17.641], [4.148, 10.136, 17.637], [4.458, 12.982, 17.568], [4.419, 1.567, 17.917], [4.393, 7.308, 17.592], [2.88, 11.55, 15.758], [2.893, 0.119, 15.845], [2.849, 5.859, 15.774], [5.706, 14.44, 15.772], [5.658, 2.982, 15.864], [5.687, 8.683, 15.756], [2.513, 14.216, 15.831], [2.502, 2.727, 15.925], [2.49, 8.534, 15.809], [0.356, 17.16, 15.902], [0.338, 5.622, 15.855], [0.374, 11.326, 15.808], [4.476, 13.032, 14.107], [4.466, 1.61, 14.142], [4.447, 7.301, 14.104], [4.107, 15.893, 14.137], [4.077, 4.45, 14.129], [4.105, 10.165, 14.092], [0.001, 0.008, 13.814], [-0.016, 5.689, 13.805], [0.002, 11.418, 13.782], [2.868, 14.28, 13.796], [2.852, 2.839, 13.824], [2.856, 8.561, 13.781], [1.226, 15.508, 13.596], [1.216, 4.059, 13.603], [1.234, 9.795, 13.536], [1.635, 12.65, 13.563], [1.641, 1.209, 13.576], [1.61, 6.934, 13.574], [2.82, 16.986, 11.784], [2.82, 5.56, 11.784], [2.82, 11.273, 11.784], [0.031, 14.13, 11.784], [0.031, 2.703, 11.784], [0.031, 8.416, 11.784], [3.236, 14.357, 11.784], [3.236, 2.931, 11.784], [3.236, 8.644, 11.784], [5.319, 11.501, 11.784], [5.319, 0.074, 11.784], [5.319, 5.788, 11.784], [1.616, 12.663, 10.038], [1.616, 1.237, 10.038], [1.616, 6.95, 10.038], [1.234, 15.519, 10.038], [1.234, 4.093, 10.038], [1.234, 9.806, 10.038], [2.856, 14.279, 9.778], [2.856, 2.852, 9.778], [2.856, 8.566, 9.778], [5.698, 17.136, 9.778], [5.698, 5.71, 9.778], [5.698, 11.423, 9.778], [4.09, 15.894, 9.465], [4.09, 4.468, 9.465], [4.09, 10.181, 9.465], [4.463, 13.038, 9.466], [4.463, 1.611, 9.466], [4.463, 7.324, 9.466], [2.893, 11.56, 7.699], [2.893, 0.133, 7.699], [2.893, 5.846, 7.699], [5.661, 14.417, 7.7], [5.661, 2.99, 7.7], [5.661, 8.704, 7.7], [2.49, 14.228, 7.757], [2.49, 2.801, 7.757], [2.49, 8.514, 7.757], [0.36, 17.085, 7.757], [0.36, 5.659, 7.757], [0.36, 11.372, 7.757], [4.404, 12.983, 5.961], [4.404, 1.556, 5.961], [4.404, 7.27, 5.961], [4.151, 15.839, 5.962], [4.151, 4.413, 5.962], [4.151, 10.126, 5.962], [0.051, 0.02, 5.772], [0.051, 5.733, 5.772], [0.051, 11.446, 5.772], [2.801, 14.303, 5.772], [2.801, 2.876, 5.772], [2.801, 8.59, 5.772], [1.2, 15.506, 5.502], [1.2, 4.08, 5.502], [1.2, 9.793, 5.502], [1.652, 12.649, 5.5], [1.652, 1.223, 5.5], [1.652, 6.936, 5.5], [5.295, 6.194, 21.817], [8.041, 5.982, 22.821], [6.118, 8.796, 22.75], [5.391, 11.411, 21.787], [8.818, 8.558, 21.807], [8.071, 11.204, 22.782], [6.384, 13.86, 22.756], [5.675, 16.506, 21.844], [9.025, 13.823, 21.776], [8.396, 16.134, 22.923], [7.14, 18.552, 22.86], [6.018, 3.894, 22.905], [10.02, 18.528, 22.947], [8.705, 3.418, 21.859], [4.367, 4.769, 24.942], [7.293, 4.733, 25.119], [6.031, 7.13, 24.942], [4.745, 9.637, 24.968], [8.937, 7.241, 25.022], [7.642, 9.588, 24.997], [6.392, 12.02, 24.911], [5.138, 14.501, 25.049], [9.331, 12.093, 25.025], [8.042, 14.434, 24.999], [6.797, 16.882, 25.038], [5.684, 19.428, 25.099], [9.732, 16.947, 25.124], [8.531, 19.465, 25.056], [4.234, 3.083, 27.34], [7.086, 3.083, 27.34], [5.864, 5.532, 27.34], [4.642, 7.98, 27.34], [8.716, 5.532, 27.34], [7.494, 7.98, 27.34], [6.271, 10.429, 27.34], [5.049, 12.878, 27.34], [9.123, 10.429, 27.34], [7.901, 12.878, 27.34], [6.679, 15.326, 27.34], [5.457, 17.774, 27.34], [9.53, 15.326, 27.34], [8.308, 17.774, 27.34], [4.506, 6.348, 29.643], [7.358, 6.348, 29.643], [6.136, 8.797, 29.643], [4.913, 11.245, 29.643], [8.987, 8.797, 29.643], [7.765, 11.245, 29.643], [6.543, 13.694, 29.643], [5.321, 16.142, 29.643], [9.394, 13.694, 29.643], [8.172, 16.142, 29.643], [6.95, 18.591, 29.643], [5.728, 3.9, 29.643], [9.802, 18.591, 29.643], [8.58, 3.9, 29.643]]}, "notes_on_the_results": {"known_limit": "The size of a negative barrier is unsure. Such a value says only that this method finds no barrier, with r²SCAN+rVV10's Fermi level above even HSE06's bulk conduction edge. On this face the value doesn't converge with the slab's thickness, as the ceramic's edge slopes right through the slab, perhaps because the film charges its tin-ended far face. ", "warnings": ["By PET-MAD's energies of known phases, these two would react, by 0.85 eV an atom. This is their contact before any new phase has grown."]}, "run_times": ["search of a film's placings with PET-MAD (176 atoms): 169 s on 16 vCPUs (AMD EPYC).", "r²SCAN+rVV10 relaxation of a slab, 5 runs (56 to 176 atoms): 53 to 1,488 s each on 16 vCPUs (AMD EPYC, Intel Xeon).", "r²SCAN+rVV10 levels of a slab (176 atoms): 183 s on 16 vCPUs (Intel Xeon)."]}